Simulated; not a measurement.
{"formula": "NaClO3", "space_group": "P2_13", "property": "the electronic and static permittivities, Born charges and optical vibrations at Γ", "method": {"name": "the dielectric response, starting from the crystal as relaxed in PBEsol", "program": "our DFT code", "run_in": "PBEsol", "as_run": ["Our DFT code calculated the response to a field and the vibrations at Γ by perturbation theory in PBEsol, for the relaxed crystal."], "by_quantity": ["birefringence: PBEsol, of the electrons alone, at long wavelengths; in size", "refractive index: PBEsol, of the electrons alone, at long wavelengths"], "in_general": "Perturbation theory gives the electronic permittivity and, except in most magnets, the Born charges. Where it can't take the ground state's functional, another stands in. Harmonic vibrations give the ions' part. Against measurements, r²SCAN's electronic permittivity was typically 5% off (HSE06's 2%), at worst 31% high or 66% low, and the top frequency 3%. Across 120 crystals, r²SCAN's static permittivity was typically 4% off below 20, and 21% above. Our DFT code gives the electrons' response and force constants. A repeat uses VASP. Our own scripts take slopes where runs give only forces or Berry phases, impose symmetry and sum rules, find the modes, and apply Gonze and Lee's formulas."}, "notes": ["Our DFT code calculated the response to a field and the vibrations at Γ by perturbation theory in PBEsol, for the relaxed crystal."], "values": {"electronic_permittivity": 2.42, "static_permittivity": 5.6, "refractive_index": 1.555, "birefringence": 0, "lowest_optical_vibration_at_Γ_in_cm⁻¹": 68, "highest_vibration_at_Γ_without_the_longitudinal_shift_in_cm⁻¹": 972, "highest_vibration_at_Γ_with_the_longitudinal_shift_in_cm⁻¹": 1015}, "structure": {"cell": {"a": 6.577}, "sites": [["Na", "4a", 0.0691, 0.0691, 0.0691], ["Cl", "4a", 0.4157, 0.4157, 0.4157], ["O", "12b", 0.0021, 0.1992, 0.4067]], "relaxed_in": "PBEsol", "starting_structure": "a measured one from the Crystallography Open Database"}, "notes_on_the_results": {"notes": ["Electronic permittivity ε∞, with the ions held: 2.42. Well below the gap and above the vibrations, the mean gives a refractive index of 1.555.", "Born charges in e, as means over directions: Na +1.16, Cl +2.24 (principal values +1.23, +2.75 and +2.75), O −1.14 (principal values −2.05, −0.72 and −0.64).", "Static permittivity, with the ions free and the cell held: 5.58. Of the 3.16 that the ions add to the mean, 1.08 comes from the vibration at 143 cm⁻¹ (kinetic energy 47% Na and 45% O), 0.53 from that at 76 cm⁻¹ (47% O, 27% Na and 25% Cl) and 0.45 from that at 178 cm⁻¹ (56% Na, 32% O and 12% Cl). The polar vibrations' mean frequency, weighted by what each adds and taken over inverse squares, is 130 cm⁻¹.", "Optical vibrations at Γ, without the longitudinal shift, run from 68 to 972 cm⁻¹, and number 57. The lowest one's kinetic energy is 51% O, 28% Cl and 21% Na, and the highest one's 62% O and 38% Cl. With the field that a long polar wave brings, the highest frequency in any direction is 1015 cm⁻¹."]}, "run_times": {"this_calculation": ["Our DFT code, PBEsol DFPT Γ-point phonons, permittivity and Born charges with their ground state (20 atoms, 32 k-points): 37 s on 16 vCPUs (AMD EPYC)."]}}